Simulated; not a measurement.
{"formula": "C6H6N9Na3O3", "space_group": "P-62c", "property": "orbital make-up of the electronic states", "method": {"name": "r²SCAN+rVV10, with Löwdin's projections of the states", "program": "our DFT code", "known_error": "In our tests on 61 crystals, our DFT code and VASP agreed within 0.05 eV on a centre and 1 point on a share nine times in ten, but another choice of orbitals often changes a share by 10 to 60% of itself, and typically moves a centre by 0.1 eV, or by 0.3 for an early metal's d and 0.7 for a metal's p."}, "notes": ["Our DFT code projects the states on free atoms' orbitals, made orthogonal by Löwdin's method, and our own script averages over energy, so counts and shares are approximate.", "A shell's centre is the mean energy of the middle 80% of its filled states, over all its element's atoms, and its marks are the means around their 10% and 90% points. Its count includes its share of the bonds, so a formally empty shell has one too.", "Energies are from the valence-band top, and states are counted down to −12 eV. A shell may have gaps between its marks, so its centre is a mean and needn't be a level. Weight in a distant band can pull a mark far out, and the centre too.", "The shares of the highest filled and the lowest empty state are means over any states that are degenerate with them. Those within 0.3 eV can differ, since a flatter band nearby can outweigh that state.", "The rest of the states lies in shells that aren't named, such as most elements' outer s, or in no orbital, as between the atoms. Most metals' empty p shells aren't projected on, so their neighbours' counts and shares take in part of that weight.", "The remaining notes are on the crystal's structure and ground state.", "The gap in r²SCAN+rVV10 is typically 20 to 30% too narrow, by our tests."], "caution": "Some of these results are doubtful; see the notes after them.", "values": {"filled_shells": {"C 2p": {"electrons_per_atom": 2.0, "centre_eV": -5.27, "lower_mark_eV": -10.2, "upper_mark_eV": -2.1}, "O 2p": {"electrons_per_atom": 5.1, "centre_eV": -3.99, "lower_mark_eV": -7.7, "upper_mark_eV": -1.8}, "N 2p": {"electrons_per_atom": 3.8, "centre_eV": -3.24, "lower_mark_eV": -9.1, "upper_mark_eV": -0.3}, "H 1s": {"electrons_per_atom": 0.4, "centre_eV": -7.08, "lower_mark_eV": -8.0, "upper_mark_eV": -4.3}}, "shares_within_0.3_eV_of_the_valence_band_top_percent": {"N 2p": 97, "C 2p": 1, "O 2p": 1, "the rest": 2}, "shares_within_0.3_eV_of_the_conduction_band_bottom_percent": {"C 2p": 57, "N 2p": 39, "the rest": 5}, "shares_of_the_highest_filled_state_percent": {"N 2p": 97, "C 2p": 1, "O 2p": 1, "the rest": 1}, "shares_of_the_lowest_empty_state_percent": {"C 2p": 57, "N 2p": 39, "the rest": 4}}, "structure": {"cell": {"a": 10.169, "c": 6.396}, "sites": [["Na", "6g", 0.4052, 0, 0], ["C", "6h", 0.0615, 0.1485, 0.25], ["C", "6h", 0.1247, 0.7359, 0.25], ["O", "6h", 0.464, 0.2016, 0.25], ["N", "6h", 0.0838, 0.6059, 0.25], ["N", "6h", 0.118, 0.301, 0.25], ["N", "6h", 0.155, 0.0909, 0.25], ["H", "6h", 0.3564, 0.1785, 0.25], ["H", "6h", 0.5228, 0.3112, 0.25]], "relaxed_in": "r²SCAN+rVV10", "starting_structure": "a calculated one from the Materials Project"}, "ground_state": {"method": "r²SCAN+rVV10", "program": "our DFT code", "energy_above_hull_meV_per_atom": 117, "magnetic_order": "none"}, "notes_on_the_results": {"notes": ["What a shell has below the lowest energy that is counted, as in the 2s bands of N, O and F, is left out, so its count can be short. That limit may run through a band here, so the marks and centres of C 2p may depend on it."]}, "run_times": {"this_property": ["Our DFT code, r²SCAN+rVV10 single point with density of states (54 atoms, 36 k-points, 441-point k-mesh for the density of states): 79 s on 16 vCPUs (AMD EPYC)."]}}